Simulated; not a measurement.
{"formula": "BaBi2Nb2O9", "space_group": "I4/mmm", "property": "electric field gradients and quadrupole couplings", "method": {"name": "r²SCAN", "program": "dft", "known_error": "In our tests on 74 crystals, 83 quadrupole couplings of various elements lay typically 10% from the measured ones, and within 25% four times in five, though small ones can be far off."}, "notes": ["The gradients are for atoms at rest. Vzz is the tensor's principal value of largest size. A coupling is the size of eQVzz/h, for the isotope's tabulated quadrupole moment Q (Stone, IAEA, INDC(NDS)-0833, 2021, and for Bi arXiv:2503.19488). A site's number counts its element's sites in the structure's order. The gradients are calculated with harder PAW data than usual, which can change the gradients at elements other than Bi by about a tenth.", "Spin–orbit coupling is left out, which can move the gradients at and beside Bi. In our tests it moved some heavy elements' by next to nothing, and Bi's in Bi₂Se₃ by over half.", "The remaining notes are on the crystal's structure and ground state.", "The gap in r²SCAN is typically 20 to 30% too narrow, by our tests."], "caution": "The crystal's structure or ground state is in some doubt; see the notes after the results.", "structure": {"cell": {"a": 3.943, "c": 24.663}, "sites": [["Ba", "2a", 0, 0, 0], ["Bi", "4e", 0, 0, 0.2012], ["Nb", "4e", 0, 0, 0.4105], ["O", "2b", 0, 0, 0.5], ["O", "4d", 0, 0.5, 0.25], ["O", "4e", 0, 0, 0.3351], ["O", "8g", 0, 0.5, 0.0822]], "relaxed_in": "r²SCAN", "starting_structure": "a calculated one from the Open Quantum Materials Database"}, "values": {"sites": {"Ba": {"Vzz_1e21_V_per_m2": 3.61, "asymmetry": 0.0, "isotope": "137Ba", "quadrupole_coupling_size_MHz": 20.6, "highest_NQR_line_MHz": 10.3}, "Bi": {"Vzz_1e21_V_per_m2": -18.5, "asymmetry": 0.0, "Vzz_axis": "along c", "isotope": "209Bi", "quadrupole_coupling_size_MHz": 189, "highest_NQR_line_MHz": 31.5}, "Nb": {"Vzz_1e21_V_per_m2": 1.24, "asymmetry": 0.0, "isotope": "93Nb", "quadrupole_coupling_size_MHz": 9.63, "highest_NQR_line_MHz": 1.6}, "O1": {"Vzz_1e21_V_per_m2": 3.04, "asymmetry": 0.0, "isotope": "17O", "quadrupole_coupling_size_MHz": 1.88, "highest_NQR_line_MHz": 0.565}, "O2": {"Vzz_1e21_V_per_m2": -1.76, "asymmetry": 0.0, "isotope": "17O", "quadrupole_coupling_size_MHz": 1.09, "highest_NQR_line_MHz": 0.326}, "O3": {"Vzz_1e21_V_per_m2": -3.68, "asymmetry": 0.0, "isotope": "17O", "quadrupole_coupling_size_MHz": 2.28, "highest_NQR_line_MHz": 0.683}, "O4": {"Vzz_1e21_V_per_m2": 1.53, "asymmetry": 0.64, "isotope": "17O", "quadrupole_coupling_size_MHz": 0.946, "highest_NQR_line_MHz": 0.266}}}, "ground_state": {"method": "r²SCAN", "program": "dft", "energy_above_hull_meV_per_atom": 21, "magnetic_order": "none"}, "notes_on_the_results": {"notes": ["By Löwdin's projections, Bi's p orbital along the axis of Vzz holds 0.57 electrons, and the two across it 0.50 each on average. These counts move charge from anions to cations, so they compare only between sites with like neighbours, and to about 0.03 electron. So small an imbalance says little about the gradient.", "The remaining notes are on the crystal's structure and ground state.", "The crystal lies 21 meV per atom above another structure of this formula, one from the Materials Project in space group Cmc2_1."]}, "run_times": {"this_property": ["r²SCAN single point with electric field gradients (14 atoms, 200 k-points, 800 eV cutoff): 18 s on 4 vCPUs (AMD EPYC).", "r²SCAN single point (14 atoms, 200 k-points): 8 s on 4 vCPUs (AMD EPYC).", "Together these used 1.7 vCPU-minutes."]}}